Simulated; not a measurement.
{"formula": "CuAuNb2S4", "space_group": "P-3m1", "property": "Bader charges", "method": {"name": "r²SCAN, with Bader's analysis of the density", "program": "our DFT code", "known_error": "In our tests on over 100 crystals, our DFT code's and VASP's mean charges of an element differed by 0.01 e in the median, and by about 0.3 e at most, in perchlorates, where our DFT code's match a calculation with all the electrons."}, "notes": ["Sites are numbered by element in the order of the structure's list, and are given only where an element's atoms differ by 0.05 e or more.", "A Bader charge is not an oxidation state: in a salt it's usually smaller, and in an alloy it also counts how the atoms share the space.", "Our own script averages the atoms' charges, and gives any maximum of the density on a bond between two like atoms of a non-metal or metalloid to those atoms.", "The values leave out spin–orbit coupling.", "The remaining notes are on the crystal's structure and ground state.", "r²SCAN puts Cu's and Ag's filled d levels too high, so such a compound's gap is typically 0.6 to 1.1 eV too narrow, and can close.", "With spin–orbit coupling a gap in r²SCAN is usually too narrow, so it needn't be nearer the real one than the gap without."], "values": {"mean_charges_e": {"Cu": 0.41, "Au": 0.17, "Nb": 1.53, "S": -0.91}, "charges_of_unlike_sites_e": {"S1": -0.97, "S2": -0.85}, "mean_basin_volumes_Å3": {"Cu": 18.0, "Au": 23.4, "Nb": 13.2, "S": 19.8}}, "structure": {"cell": {"a": 3.353, "c": 15.095}, "sites": [["Cu", "1a", 0, 0, 0], ["Au", "1b", 0, 0, 0.5], ["Nb", "2d", "1/3", "2/3", 0.2445], ["S", "2c", 0, 0, 0.1418], ["S", "2c", 0, 0, 0.3463]], "relaxed_in": "r²SCAN", "starting_structure": "a calculated one from the Open Quantum Materials Database"}, "ground_state": {"method": "r²SCAN", "program": "our DFT code", "energy_above_hull_meV_per_atom": 56, "magnetic_order": "none"}, "run_times": {"this_property": ["Our DFT code, r²SCAN single point with Bader charges (8 atoms, 288 k-points): 12 s on 4 vCPUs (AMD EPYC)."]}}